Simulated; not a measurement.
{"formula": "SrB6", "space_group": "Pm-3m", "property": "relaxed structure and ground state", "method": {"name": "PBEsol", "program": "dft", "in_general": "The crystal is relaxed with density functional theory in a plane-wave PAW code, using PBEsol, a GGA functional, with spin. DFT starts from a learned potential's guess (PET-MAD or PET-OMat) where that lies near the starting structure, and from the starting structure too where the guess goes far. A few collinear magnetic orders are tried wherever a moment survives, and the relaxation keeps the starting symmetry unless such an order lowers it. All this is at 0 K, for perfectly ordered crystals, without zero-point energy, spin–orbit coupling, a Hubbard U or long-range dispersion forces."}, "values": {"volume_Å3_per_atom": 10.37, "density_g_per_cm3": 3.49, "formation_energy_eV_per_atom": -0.447, "band_gap_eV": 0.0, "magnetic_order": "none"}, "structure": {"cell": {"a": 4.172}, "sites": [["Sr", "1a", 0, 0, 0], ["B", "6f", 0.2027, 0.5, 0.5]], "relaxed_in": "PBEsol", "starting_structure": "a measured one from the Crystallography Open Database", "before_relaxation": {"space_group": "Pm-3m", "cell": {"a": 4.19}, "sites": [["Sr", "1a", 0, 0, 0], ["B", "6f", 0.207, 0.5, 0.5]]}}, "measured": ["Measured at an unlisted temperature: a = 4.190 Å (Wyckoff, The Structure of Crystals, supplement to the second edition, 1935; COD 5910016). Cells that old were often given in kX units, and so may be 0.2% too short. The relaxed volume is 1.3% smaller. In the measured cell, the relaxed fractional coordinates put every atom within 0.02 Å of its measured place."], "notes_on_the_results": {"notes": ["Relaxed SrB₆: space group Pm-3m, 7 atoms in the primitive cell, 10.37 Å³ per atom, 3.49 g/cm³", "Neighbours: Sr has 24 B at 3.07 Å. B has 5 B (1 at 1.69 and 4 at 1.75 Å) and 4 Sr at 3.07 Å.", "Formation energy: −0.447 eV per atom, from fcc Sr (space group Fm-3m) and α-rhombohedral B (space group R-3m).", "Magnetism: no moments survive from a start with parallel spins.", "Band gap (PBEsol): none, as the valence and conduction bands overlap, by at least 0.04 eV. The density of states at the Fermi level, averaged over about 0.1 eV, is 0.03 per eV per atom."]}, "run_times": {"this_calculation": ["The learned potential PET-MAD, first guess at the structure, which DFT may not use (7 atoms): 11 s on 4 vCPUs (Intel Xeon).", "PBEsol single point, 5 runs (7 atoms): from 2 s (500 k-points) to 3 s (256 k-points, light settings) on 4 vCPUs (AMD EPYC), summing to 14 s.", "PBEsol relaxation (7 atoms, 256 k-points, 6 steps): 3 s on 4 vCPUs (AMD EPYC).", "PBEsol single point with band energies, 4 runs (7 atoms, 500 k-points): from 3 s (bands at 80 k-points) to 5 s (bands at 341 k-points) on 4 vCPUs (AMD EPYC), summing to 14 s.", "Together these used 2.8 vCPU-minutes."]}}